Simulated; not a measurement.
{"formula": "Sc2VC2", "space_group": "C2/c", "property": "relaxed structure and formation energy", "method": {"name": "r²SCAN", "program": "dft", "known_error": "On alloys and other crystals with few anions or none in our tests, it missed measured formation enthalpies by 0.05 eV per atom and volumes by 1.5% on average. Its competing phases and elements may have used any of our builds. Put on one zero, their energies agreed within 0.13 meV per atom in nine of ten, but about one magnetic run in fifty ended in another state."}, "notes": ["A learned potential took the relaxation's first steps, and DFT finished it. No distortion of lower symmetry was looked for, except any that an order of spins or orbitals brings, so the crystal may be unstable against one.", "The hull is built from a list of measured and predicted phases of these elements, in the same method. Most of those were relaxed by a learned potential and then loosely by DFT, which in a few left the potential's cell as it was.", "In our tests the cohesive energies of 22 transition metals missed by 0.4 eV per atom on average, and a compound carries its elements' errors in proportion.", "The states at the Fermi level are averaged over about 0.1 eV.", "A label such as Sc1 counts that element's sites, in the structure's order.", "The formation energy is relative to hcp Sc (ferromagnetic in r²SCAN, unlike the real metal; the moments lower that metal by about 40 meV per Sc atom), bcc V and graphite.", "Our list of phases has no other structure of this formula, so none was compared."], "values": {"formation_energy_eV_per_atom": -0.647, "energy_above_hull_meV_per_atom": 0, "cohesive_energy_eV_per_atom": 6.24, "band_gap_eV": 0.0, "states_at_fermi_level_per_eV_per_atom": 0.44, "unenhanced_sommerfeld_coefficient_mJ_per_K2_per_mol_of_atoms": 1.05, "density_g_per_cm3": 4.03, "volume_Å3_per_atom": 13.58, "magnetic_order": "none", "dimensions_of_bonding": 3, "is_polar": false, "nearest_neighbours_Å": {"V–C": 1.95, "Sc–C": 2.29}, "neighbours": {"Sc1": "4 C (2 at 2.29 and 2 at 2.30 Å), 4 V (2 at 2.97 and 2 at 3.23 Å) and 7 Sc at 3.11 to 3.21 Å", "Sc2": "4 C at 2.32 Å, 5 V (1 at 2.98, 2 at 3.30 and 2 at 3.40 Å) and 7 Sc (2 at 3.11, 1 at 3.14 and 4 at 3.21 Å)", "V": "4 C (2 at 1.95 and 2 at 2.08 Å), 2 V at 2.84 Å and 9 Sc at 2.97 to 3.40 Å", "C": "2 V at 1.95 and 2.08 Å (90° apart) and 4 Sc (1 at 2.29, 1 at 2.30 and 2 at 2.32 Å)"}, "lowest_mixture_of_other_formulas": [{"formula": "Sc2V2C3", "space_group": "C2/m", "share_of_atoms": 0.7, "formation_energy_eV_per_atom": -0.665, "structure_is_from": "Alexandria"}, {"formula": "Sc2C", "space_group": "R-3m", "share_of_atoms": 0.3, "formation_energy_eV_per_atom": -0.579, "structure_is_by_analogy": true}], "energy_above_that_mixture_meV_per_atom": -8}, "structure": {"cell": {"a": 5.406, "b": 9.756, "c": 5.384, "beta": 107.02}, "sites": [["Sc", "4e", 0, 0.0808, 0.25], ["Sc", "4e", 0, 0.7588, 0.25], ["V", "4e", 0, 0.4536, 0.25], ["C", "8f", 0.223, 0.4207, 0.0002]], "relaxed_in": "r²SCAN", "before_relaxation": {"source": "a guess, made by putting other elements into another crystal's structure, and relaxing or resizing it with learned potentials", "space_group": "C2/c", "cell": {"a": 5.417, "b": 9.822, "c": 5.379, "beta": 106.95}, "sites": [["Sc", "4e", 0, 0.0801, 0.25], ["Sc", "4e", 0, 0.7576, 0.25], ["V", "4e", 0, 0.4533, 0.25], ["C", "8f", 0.2234, 0.4206, 0.0016]]}}, "notes_on_the_results": {"notes": ["Through its 4 C, Sc1 shares edges with 3 Sc and 2 V, and corners with 6 Sc (Sc–C–Sc 85 to 171°) and 4 V. Through its 4 C, Sc2 shares edges with 3 Sc and 1 V, and corners with 6 Sc (Sc–C–Sc 85 to 171°) and 6 V. Through its 4 C, V shares edges with 3 Sc and 2 V, and corners with 10 Sc.", "The relaxed crystal is itself among the listed phases, one built by analogy with a form of Sc₂TaC₂.", "No lower state came from starting with parallel or opposed spins."]}, "run_times": {"relaxation_and_ground_state": ["The learned potential PET-OMat, first guess at the structure, which DFT may not use (10 atoms): 9 s on 4 vCPUs (Intel Xeon).", "r²SCAN single point, 4 runs (10 atoms): from 13 s (288 k-points, light settings) to 15 s (80 k-points, spin-polarised) on 4 vCPUs (AMD EPYC), summing to 56 s.", "r²SCAN single point, 9 runs: from 8 s (10 atoms, 294 k-points, spin-polarised, light settings) to 23 s (20 atoms, 144 k-points, spin-polarised, light settings) on 16 vCPUs (AMD EPYC), summing to 2.2 min.", "r²SCAN relaxation (10 atoms, 288 k-points, 5 steps): 12 s on 16 vCPUs (AMD EPYC).", "r²SCAN single point with band energies (10 atoms, 320 k-points, bands at 452 k-points): 15 s on 16 vCPUs (AMD EPYC).", "Together these used 46 vCPU-minutes."]}}